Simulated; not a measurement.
{"material": "A free film of polar orthorhombic (Pca2₁) Hf0.5Zr0.5O2 with (111) faces, 5 layers of cations thick, at its crystal's own lattice, with 1 × (F⁻ added on the polarisation's positive face and O replaced by F on its negative one) in the cell", "series": ["A free film of a compound in the phase polar orthorhombic (Pca2₁) with (111) faces, 5 layers of cations thick, at its crystal's own lattice, with 1 × (F⁻ added on the polarisation's positive face and O replaced by F on its negative one) in the cell. What changes is the compound.", "A free film of polar orthorhombic (Pca2₁) Hf0.5Zr0.5O2 with (111) faces, 5 layers of cations thick, at its crystal's own lattice. What changes is what cancels the polarisation's bound charge.", "A free film of polar orthorhombic (Pca2₁) Hf0.5Zr0.5O2 with (111) faces, at its crystal's own lattice, with 1 × (F⁻ added on the polarisation's positive face and O replaced by F on its negative one) in the cell. What changes is the thickness.", "A free film of polar orthorhombic (Pca2₁) Hf0.5Zr0.5O2 with (111) faces, 5 layers of cations thick, at its crystal's own lattice, with n × (F⁻ added on the polarisation's positive face and O replaced by F on its negative one) in the cell. What changes is the number n."], "method": "Plane-wave PAW DFT in VASP 6.6.1, with static nuclei and a 600 eV cutoff, on a neutral periodic film of Zr10Hf10O39F2 with 14 Å of vacuum and a dipole correction. It was cut from the crystal's r²SCAN+rVV10 structure (indexed on a cell of 5.248, 5.039 and 5.061 Å at 90.0°, 90.2° and 90.0°), with a face of 7.142 × 7.275 Å at 60.9°. Hf and Zr fill alternate planes, which cross the film. Energies are on a 1×2 k-mesh that is shifted off Γ. Levels are on a 2×2 one with Γ, which can miss a band's edge, and so are HSE06's energies, as differences from r²SCAN+rVV10's. One-shot HSE06 is HSE06's energy and levels on r²SCAN+rVV10's orbitals, without self-consistency. There is no vibrational energy, substrate or electrode. The learned potential PET-MAD, with an electrostatic term of ours, relaxed 768 arrangements of a face on 1 cut of the crystal, with the inside held, and then 33 whole films. It also relaxed 1 start made from the forms that like films take at another thickness or strain, in a smaller cell or in a like compound, or from its own with Hf and Zr exchanged. With steps from PET-MAD, r²SCAN+rVV10 relaxed 2 structures, and this is the lowest that keeps the phase. The others ended +0.25 eV from it. No larger cell was searched, and no other phase unless this film or a like one fell into it. Every atom was free, with no symmetry. The other functionals' values are single points on that structure and on its crystal's. By our own marks, a film keeps its phase if at most a twentieth of its middle layers' bonds break, as few are new, and as vectors they lie within 0.35 Å of the crystal's on average. A bond that moves by over 1.2 Å counts as broken.", "known_errors": ["We have no measured energy for this sort of ending.", "The crystals' ionisation energies in HSE06, one-shot or self-consistent, against 9 from photoemission on oxides and GaN: 7% off on average (our mark is 10%), and 3 are too large in size; the changes between them are 71% off (mark 50%), and 24 of 27 go the right way. This missed our marks.", "A search with twice the effort, from another seed, found a lower form, by over 0.02 J/m², in 3 of 34 films with an ending or moved ions that keep their phase. The largest gain was 0.09 J/m², or 8% of their mean surface energy.", "The records give the forms so found, but a film with no such start may have missed as much.", "In PBEsol, Quantum ESPRESSO's energies for each area differ from VASP's by 1.1% on average, in 82 of our bare films.", "On average over the 306 of our bare Hf0.5Zr0.5O2 films that had both, one-shot HSE06 differs from self-consistent HSE06 by 0.2% in the energy for each area, +0.05 eV (+0.6%) in the ionisation energy and +0.13 eV (+2.4%) in the gap."], "thickness_at_the_crystal's_density_nm": 1.47, "r²SCAN+rVV10_phase": "Of the 53 bonds that its middle has as cut, it has broken 0, and it has made 0 new. As vectors they lie 0.03 Å from the crystal's. The coordination there is 6.8. So it keeps its phase.", "energies": {"about": "The film's energy over that of its crystal and the gases, for the area of its two faces, so it's their mean. The cell takes up 2 HF and gives off 1 H2O, as free molecules at 0 K.", "surface_energy_J_per_m2": {"r²SCAN+rVV10": 1.056, "r²SCAN": 0.829, "PBEsol": 0.81, "LDA": 0.997, "one-shot HSE06": 0.762, "spread_as_percent_of_the_main_value": 28}, "the_compound's_usual_phase": "monoclinic (P2₁/c)", "the_film's_energy_over_that_phase's_crystal_and_the_gases_meV_per_cation": {"r²SCAN+rVV10": 337.9, "r²SCAN": 289.5, "PBEsol": 284.6, "LDA": 325.9, "one-shot HSE06": 281.9}, "its_own_crystal's_part_of_that_meV_per_cation": {"r²SCAN+rVV10": 38.7, "r²SCAN": 54.6, "PBEsol": 55.2, "LDA": 43.3, "one-shot HSE06": 66.1}, "energy_of_the_change_from_the_bare_film_eV": {"for": "each pair of charges", "r²SCAN+rVV10": -3.433, "r²SCAN": -3.312, "PBEsol": -3.062, "LDA": -3.359, "one-shot HSE06": -3.023, "methods_agree_on_the_sign": "yes"}}, "r²SCAN+rVV10_stress": {"about": "The film's stress beyond its crystal's, as the mean of its two faces. It's positive where a face would shrink, and x is along the cell's first axis.", "surface_stress_N_per_m": {"xx": 4.58, "yy": 3.17, "xy": 0.17}}, "r²SCAN+rVV10_polarisation": {"the_crystal's_bound_charge_by_formal_charges": "0.87 e on each face of the cell (31 μC/cm²), positive on the bottom", "opposite_charge_of_the_moved_ions_e": 1, "cations'_mean_shift_against_the_anions_along_x_y_and_the_normal_A": {"in_the_crystal": [0.204, -0.127, -0.16], "in_the_film's_middle": [0.203, -0.134, -0.178]}, "about_that_shift": "The film's is the crystal's, plus the mean change in each middle cation's offset from the centre of the 8 anions that are its nearest in the unstrained crystal. ", "that_shift_in_the_middle_along_the_crystal's_as_percent_of_it": 104}, "levels_eV": {"the_top's_vacuum_over_the_bottom's": {"r²SCAN+rVV10": -0.49, "r²SCAN": -0.5, "PBEsol": -0.44, "LDA": -0.42}, "about_the_edges": "Against the vacuum beside each face. The film's own edges are its last filled and first empty levels, wherever in the film they lie. The crystal's edges are those of the bulk, placed by the mean potential at the middle layers' cations, so they leave out surface states and confinement.", "the_film's_own_edges": {"r²SCAN+rVV10": {"top": {"ionisation_energy": 6.93, "electron_affinity": 2.63}, "bottom": {"ionisation_energy": 7.43, "electron_affinity": 3.12}, "gap": 4.3}, "one-shot HSE06": {"top": {"ionisation_energy": 7.69, "electron_affinity": 2.15}, "bottom": {"ionisation_energy": 8.18, "electron_affinity": 2.64}, "gap": 5.54}}, "the_crystal's_edges": {"r²SCAN+rVV10": {"top": {"ionisation_energy": 7.18, "electron_affinity": 2.63}, "bottom": {"ionisation_energy": 7.68, "electron_affinity": 3.13}, "gap": 4.55}, "one-shot HSE06": {"top": {"ionisation_energy": 7.93, "electron_affinity": 2.15}, "bottom": {"ionisation_energy": 8.43, "electron_affinity": 2.65}, "gap": 5.78}}, "change_in_the_crystal's_ionisation_energy_from_the_bare_film_as_the_faces'_mean": {"r²SCAN+rVV10": 0.12, "one-shot HSE06": 0.12, "methods_agree_on_the_sign": "yes"}}, "r²SCAN+rVV10_structure": {"about": "Coordinations are Hoppe's effective ones, with their weighted bond lengths. An anion's charge is Bader's, with its hydrogens'. A face's anions are those down to 1.2 Å under its outer layer of cations.", "space_group_within_0.05_A": "P1", "its_cut_leaves_two_like_faces": false, "the_crystal": {"coordination": 6.8, "bond_A": 2.139, "bader_charge_e": 2.67, "anions": ["4 O on 3 cations at 2.11 Å, -1.33 e", "4 O on 4 cations at 2.18 Å, -1.35 e"]}, "layers_of_cations_from_the_top": {"coordination": [5.9, 6.8, 6.8, 6.7, 5.8], "bond_A": [2.115, 2.139, 2.14, 2.139, 2.123], "bader_charge_e": [2.66, 2.68, 2.67, 2.67, 2.66]}, "spacings_between_them_A": [2.937, 2.952, 2.944, 2.955], "their_changes_from_the_crystal's_percent": [-0.4, 0.1, -0.2, 0.2], "each_face's_anions_and_any_foreign_ones_inside": {"top": ["1 F on 2 cations at 2.17 Å, -0.78 e", "1 O on 2 cations at 1.99 Å, -1.26 e", "4 O on 3 cations at 2.15 Å, -1.33 e", "2 O on 4 cations at 2.18 Å, -1.33 e"], "bottom": ["1 F on 1 cation at 1.97 Å, -0.74 e", "1 O on 2 cations at 1.99 Å, -1.24 e", "4 O on 3 cations at 2.17 Å, -1.33 e", "2 O on 4 cations at 2.18 Å, -1.35 e"]}, "cell_A": [[7.142, 0.0, 0.0], [3.541, 6.355, 0.0], [0.0, 0.0, 28.5]], "fractional_positions": {"F": "0.2507 0.2710 0.7540; 0.4865 0.7227 0.2460", "O": "0.7391 0.9680 0.7428; 0.3086 0.8663 0.7364; 0.8018 0.3326 0.7342; 0.1415 0.6422 0.7182; 0.6724 0.6837 0.6918; 0.1322 0.1830 0.6789; 0.5076 0.2737 0.6779; 0.9305 0.9553 0.6504; 0.3995 0.6525 0.6403; 0.9870 0.5443 0.6360; 0.4779 0.9918 0.6318; 0.8002 0.3400 0.6129; 0.3319 0.3614 0.5880; 0.7951 0.8607 0.5772; 0.1778 0.9503 0.5735; 0.5845 0.6382 0.5465; 0.0521 0.3444 0.5369; 0.6487 0.2259 0.5334; 0.1361 0.6760 0.5277; 0.4586 0.0232 0.5103; 0.9931 0.0433 0.4848; 0.4536 0.5396 0.4732; 0.8282 0.6400 0.4696; 0.2418 0.3188 0.4431; 0.7080 0.0319 0.4346; 0.3122 0.9076 0.4301; 0.7965 0.3598 0.4239; 0.1165 0.7066 0.4091; 0.6534 0.7266 0.3795; 0.1116 0.2227 0.3692; 0.4899 0.3219 0.3655; 0.8894 0.0041 0.3426; 0.3517 0.7267 0.3337; 0.9769 0.5864 0.3257; 0.4500 0.0451 0.3211; 0.7674 0.3995 0.2973; 0.3138 0.4010 0.2724; 0.7756 0.9033 0.2671; 0.0965 0.0367 0.2659", "Hf": "0.9836 0.9986 0.7170; 0.9875 0.4709 0.7084; 0.6649 0.6748 0.6122; 0.6496 0.1640 0.6104; 0.3259 0.3541 0.5092; 0.3140 0.8419 0.5052; 0.9853 0.0365 0.4065; 0.9720 0.5280 0.4016; 0.6451 0.7286 0.3019; 0.6293 0.2058 0.2988", "Zr": "0.4769 0.0160 0.7090; 0.4728 0.5458 0.7085; 0.1449 0.2120 0.6058; 0.1326 0.7046 0.6022; 0.8019 0.8982 0.5029; 0.7920 0.3867 0.4990; 0.4599 0.5823 0.3989; 0.4529 0.0699 0.3961; 0.1252 0.2648 0.2977; 0.1101 0.7720 0.2901"}}, "run_times": ["a crystal's r²SCAN+rVV10 relaxation in VASP, with steps from PET-MAD, 2 runs (12 atoms): 255 to 281 s each on 16 vCPUs (AMD EPYC, Intel Xeon).", "a search of the faces with the learned potential PET-MAD, 5 runs (60 to 61 atoms): 214 to 589 s each on 16 vCPUs (AMD EPYC, Intel Xeon).", "a film's r²SCAN+rVV10 relaxation in VASP, with steps from PET-MAD, 5 runs (60 to 61 atoms): 711 to 995 s each on 16 vCPUs (AMD EPYC).", "relaxations with the learned potential PET-MAD, 3 runs (60 to 61 atoms): 42 to 122 s each on 8 vCPUs (AMD EPYC, Intel Xeon).", "a film's single points in VASP, in r²SCAN+rVV10, r²SCAN, PBEsol and the LDA, with Bader's charges by critic2, 2 runs (60 to 61 atoms): 1,193 to 1,311 s each on 16 vCPUs (AMD EPYC).", "a film's one-shot HSE06 single point in VASP, after one in r²SCAN+rVV10, 2 runs (60 to 61 atoms): 1,183 to 1,531 s each on 16 vCPUs (AMD EPYC, Intel Xeon).", "a crystal's single points in VASP, in r²SCAN+rVV10, r²SCAN, PBEsol and the LDA, with Bader's charges by critic2 (12 atoms): 248 s on 8 vCPUs (AMD EPYC).", "a crystal's one-shot HSE06 single point in VASP, after one in r²SCAN+rVV10, 3 runs (12 atoms): 174 to 248 s each on 8 vCPUs (AMD EPYC).", "a crystal's single points in VASP, in r²SCAN+rVV10, r²SCAN, PBEsol and the LDA, with Bader's charges by critic2, 2 runs (12 atoms): 169 to 322 s each on 16 vCPUs (AMD EPYC).", "a molecule's r²SCAN+rVV10 relaxation in VASP, and its single points in the other functionals, 2 runs (2 to 3 atoms): 457 to 496 s each on 16 vCPUs (AMD EPYC)."]}